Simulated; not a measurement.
{"property": "hyperfine couplings of a paramagnetic defect, as ESR and ENDOR would see them", "host": "wurtzite GaN", "formula": "GaN", "defect": "Ca on a site of Ga next to Sn on a site of Ga", "symbol": "Ca_Ga–Sn_Ga", "charge": 1, "spin_S": "1/2", "method": "Every coupling is calculated by DFT, and not measured, in the plane-wave PAW program VASP 6.6.1 (a patched build), with the tensors as in Szász, Hornos, Marsman and Gali (Phys. Rev. B 88, 075202). Each is under its method's name: the screened hybrid HSE06; DD-PBE0, an unscreened hybrid with a share of 1/ε∞ = 0.184 of exact exchange (with ε∞ from r²SCAN in our DFT code); the meta-GGA r²SCAN; or the GGA PBEsol. With less exact exchange a trapped carrier tends to spread further. The cell has 156 sites, on r²SCAN's lattice from our DFT code, with the Γ point alone, a cutoff of 405 eV and the PAW files Ca_sv_GW, Ga_d_GW, N and Sn_d_GW. The starting structure and the spin came from an earlier search over sites, shapes and spins, in r²SCAN and HSE06 in our DFT code. HSE06 relaxed it at that spin, aiming at forces under 0.05 eV/Å. Each method was then made self-consistent at that one structure and spin, from HSE06's orbitals. To show the one k-point's error, which is probably smaller in the hybrids, PBEsol was also run on a 2×2×2 Monkhorst–Pack mesh. The contact term includes VASP's perturbative term for the core's polarisation at N, which VASP finds with a GGA's potential in every method. It leaves out the frozen core's polarisation at Ca, Ga and Sn. The calculation is scalar-relativistic, with no spin–orbit coupling, and so has no g shift and no orbital term. It has no vibrations either. Nuclear spins, moments and abundances are from EasySpin's table, after Stone (IAEA INDC(NDS)-0658 and 0650).", "lab_check": "For nuclei other than transition-metal guests' own, the method passed its check against 73 measured couplings of 45 centres: HSE06's median error in a coupling's size was 7%, with 65 within 30%. DD-PBE0's was 7%, r²SCAN's 10% and PBEsol's 19%. HSE06's median error in 16 measured quadrupole couplings' sizes was 8%, and 58 of 71 centres had the point group of their source's model. Signs weren't checked, and many of the measured values were read from abstracts or from others' tables. Another 8 measured centres have no finished calculation.", "known_error": "In tests in HSE06 on a few centres, the largest coupling of the atom with the most spin changed by up to 7% in a cell twice as large (5 centres, in SiC, AlN, Si₃N₄ and HfO₂), by up to 3% with a higher cutoff and finer grids (9 centres), and by under 1% when relaxed further (10). In the first two of those tests, weaker couplings changed by up to 11% and 6%. All of those were at the Γ point. For five more centres in smaller cells of InGaZnO₄, In₂O₃ and ZnO, three of them at a mean-value point, the higher cutoff and finer grids changed none by over 4%. In narrower gaps the spin reaches further, and the errors are larger: for Se⁺ in Si, in PBEsol, 512 sites on a mesh changed the nearest Si's coupling by about 20%, and a weaker one by over a factor of two. Each PAW file was tested on a few small radicals or free ions, against all-electron X2C in PySCF in the same functional, with the coupling's operator by our own code. Each isotope below has VASP's error in a for the worst test with s-like spin, and for the worst with pure p or d spin, whose a comes from polarisation alone, where there was such a test. Those errors are percentages of the all-electron HSE06 value, and a positive one lies on the side away from zero. With p or d spin, much of r²SCAN's and PBEsol's difference from HSE06 in a is this error in the core's treatment, so b and the atoms' spins compare the functionals more fairly. The field gradients weren't tested in that way. Quadrupole couplings of B, Zn, Ga, Ge and In may be somewhat off. Searching 61 defects again, with three times the random moves, found a lower state at 7 of their 183 stable charges (4%).", "definitions": "Couplings are for H = S·A·I, with the state's whole spin S, and include the sign of the isotope's magnetic moment. The isotropic part a is the contact term. The axial part b is half of the dipolar principal value of largest size, so an axial tensor has a + 2b along its axis and a − b across it. At g = 2, 28.0 MHz splits a line by 1 mT. Vzz is the electric field gradient's principal value of largest size, and η is |Vxx − Vyy|/|Vzz|. In the methods other than HSE06, b and Vzz are from the principal values whose axes lie nearest to HSE06's. An atom's spin is the net spin, in electrons, of all the space that is nearer to it than to any other atom, so a vacancy's is shared among its neighbours. The parts by angular momentum are those within its PAW sphere, which misses much of a diffuse orbital and can take in some of a neighbour's. Places are in Å from the defect's middle. They and the axes are in the Cartesian frame of the primitive cell below. A small v is a vacancy.", "structure_in_HSE06": {"in_words": "One Ca lies on a 4-fold site of Ga, with 5 N at 2.19 to 2.96 Å. One Sn lies on a 4-fold site of Ga, with 4 N at 2.00 to 2.05 Å. Those two atoms are 3.38 Å apart.", "atoms_as_element_x_y_z_spin": ["Ca 0.85 -0.45 -1.39 0.04", "Sn -0.85 0.45 1.39 0.00", "N 0.83 -0.51 0.87 0.00", "N -2.53 -0.51 0.73 0.00", "N -0.86 2.38 0.73 0.00", "N -0.87 0.46 3.44 0.00", "N 0.74 -2.57 -1.91 0.01", "N -1.05 0.56 -1.87 0.01", "N 2.71 0.66 -1.97 0.76"]}, "spin_on_all_atoms_by_element": {"HSE06": {"Ca": 0.04, "Ga": -0.02, "N": 0.98, "Sn": 0.0}, "DD-PBE0": {"Ca": 0.04, "Ga": -0.02, "N": 0.98, "Sn": 0.0}, "r²SCAN": {"Ca": 0.04, "Ga": -0.03, "N": 0.99, "Sn": 0.0}, "PBEsol": {"Ca": 0.03, "Ga": 0.0, "N": 0.97, "Sn": 0.0}, "PBEsol on the mesh": {"Ca": 0.04, "Ga": 0.0, "N": 0.96, "Sn": 0.0}}, "isotopes": {"⁴³Ca": {"I": "7/2", "γ/2π_MHz/T": -2.869, "Q_barn": -0.0408, "natural_abundance_percent": 0.135, "tests_on_radicals": {"with s-like spin": {"all_electron_a_in_HSE06_MHz": -299, "VASP's_error_percent": {"HSE06": 2, "r²SCAN": 3, "PBEsol": 3}}, "VASP's_error_in_b_in_HSE06_percent": -3}}, "¹¹⁹Sn": {"I": "1/2", "γ/2π_MHz/T": -15.966, "natural_abundance_percent": 8.59, "tests_on_radicals": {"with s-like spin": {"all_electron_a_in_HSE06_MHz": -4108, "VASP's_error_percent": {"HSE06": -2, "r²SCAN": -3, "PBEsol": 4}}, "with pure p spin": {"all_electron_a_in_HSE06_MHz": -1134, "VASP's_error_percent": {"HSE06": -9, "r²SCAN": -22, "PBEsol": 8}}, "VASP's_error_in_b_in_HSE06_percent": 0}}, "¹⁴N": {"I": "1", "γ/2π_MHz/T": 3.078, "Q_barn": 0.02044, "natural_abundance_percent": 99.632, "tests_on_radicals": {"with s-like spin": {"all_electron_a_in_HSE06_MHz": 127, "VASP's_error_percent": {"HSE06": 2, "r²SCAN": 13, "PBEsol": 5}}, "with pure p spin": {"all_electron_a_in_HSE06_MHz": 26.2, "VASP's_error_percent": {"HSE06": 6, "r²SCAN": 67, "PBEsol": 22}}, "VASP's_error_in_b_in_HSE06_percent": 3}}, "⁶⁹Ga": {"I": "3/2", "γ/2π_MHz/T": 10.248, "Q_barn": 0.171, "natural_abundance_percent": 60.108, "tests_on_radicals": {"with s-like spin": {"all_electron_a_in_HSE06_MHz": 1783, "VASP's_error_percent": {"HSE06": -1, "r²SCAN": -3, "PBEsol": 0}}, "with pure p spin": {"all_electron_a_in_HSE06_MHz": -310, "VASP's_error_percent": {"HSE06": 22, "r²SCAN": 31, "PBEsol": 5}}, "VASP's_error_in_b_in_HSE06_percent": -2}}}, "about_the_shells": "No symmetry was imposed on the runs. The approximate point group has those of the crystal's operations that keep the nearby atoms within 0.07 Å (0.2 Å in a flexible network, if its bonds match), and the main spins and their couplings within 15%, in HSE06 or on a mesh if one was run. Spins and tensors are averaged over it, since the supercell and its k-point often have less symmetry than the defect. Where they split like nuclei by more than that, the group found is too low. A shell is the nuclei of one element that lie about as far from the defect's middle and whose principal values match within about 5% of the largest, by symmetry or by chance. Its values are their mean, and its place, neighbours and axis are those of one of them. Only the defect's own atoms, those with the most spin and the most strongly coupled are given, and none that lies nearly as close to the defect's image in the next cell. The values are for one frozen structure, whose spin can be gathered on fewer atoms than ESR finds. A real centre that hops or tunnels between like distortions shows their average, and one on another of the host's sites may differ.", "approximate_point_group": "C1", "shells": [{"nucleus": "⁴³Ca", "count": 1, "role": "the defect's own", "place_Å": "0.85 -0.45 -1.39", "from_the_nearest_atom_with_the_most_spin_Å": 2.24, "neighbours": "5 N at 2.19 to 2.96 Å", "spin_on_each_atom": {"HSE06": 0.042, "DD-PBE0": 0.041, "r²SCAN": 0.038, "PBEsol": 0.033, "PBEsol on the mesh": 0.035}, "spin_in_its_sphere_in_HSE06": {"s": 0.005, "p": 0.012, "d": 0.027}, "isotropic_a_MHz": {"HSE06": -15.0, "DD-PBE0": -8.89, "r²SCAN": -4.47, "PBEsol": 3.39, "PBEsol on the mesh": 4.61}, "axial_b_MHz": {"HSE06": -7.29, "DD-PBE0": -7.24, "r²SCAN": -6.84, "PBEsol": -5.3, "PBEsol on the mesh": -6.2}, "principal_values_in_HSE06_MHz": [-29.6, -7.8, -7.66], "axis_of_b_in_HSE06": "0.83 0.52 -0.20", "quadrupole_coupling_eQVzz/h_MHz": {"HSE06": -2.94, "DD-PBE0": -2.78, "r²SCAN": -2.21, "PBEsol": -1.16, "PBEsol on the mesh": -1.56}, "η_in_HSE06": 0.8}, {"nucleus": "¹¹⁹Sn", "count": 1, "role": "the defect's own", "caution": "Some of these results are doubtful; see the notes after them.", "place_Å": "-0.85 0.45 1.39", "from_the_nearest_atom_with_the_most_spin_Å": 4.9, "neighbours": "4 N at 2.00 to 2.05 Å", "spin_on_each_atom": {"HSE06": 0.0, "DD-PBE0": 0.0, "r²SCAN": 0.0, "PBEsol": 0.0, "PBEsol on the mesh": 0.0}, "isotropic_a_MHz": {"HSE06": 0.95, "DD-PBE0": 1.16, "r²SCAN": 2.3, "PBEsol": 5.14, "PBEsol on the mesh": 2.4}, "axial_b_MHz": {"HSE06": -0.21, "DD-PBE0": -0.2, "r²SCAN": -0.18, "PBEsol": -0.09, "PBEsol on the mesh": -0.15}, "principal_values_in_HSE06_MHz": [1.18, 1.15, 0.52], "axis_of_b_in_HSE06": "-0.65 -0.02 0.76", "notes_on_the_results": {"caution": ["Between the one k-point and the mesh, PBEsol differs by over a third in this shell's largest hyperfine coupling, so every method is rough there."]}}, {"nucleus": "¹⁴N", "count": 1, "role": "the one with the most spin in HSE06", "place_Å": "2.71 0.66 -1.97", "neighbours": "3 Ga at 1.95 to 1.99 Å and 1 Ca at 2.24 Å", "spin_on_each_atom": {"HSE06": 0.762, "DD-PBE0": 0.714, "r²SCAN": 0.636, "PBEsol": 0.415, "PBEsol on the mesh": 0.454}, "spin_in_its_sphere_in_HSE06": {"s": 0.02, "p": 0.505}, "isotropic_a_MHz": {"HSE06": 28.8, "DD-PBE0": 25.7, "r²SCAN": 43.8, "PBEsol": 13.8, "PBEsol on the mesh": 14.8}, "core's_part_of_a_in_HSE06_MHz": -36.6, "axial_b_MHz": {"HSE06": 36.0, "DD-PBE0": 34.0, "r²SCAN": 30.8, "PBEsol": 19.3, "PBEsol on the mesh": 21.1}, "principal_values_in_HSE06_MHz": [101, -7.17, -7.12], "axis_of_b_in_HSE06": "0.83 0.47 -0.30", "quadrupole_coupling_eQVzz/h_MHz": {"HSE06": 3.91, "DD-PBE0": 3.48, "r²SCAN": 2.67, "PBEsol": 0.59, "PBEsol on the mesh": 0.94}, "η_in_HSE06": 0.02}, {"nucleus": "⁶⁹Ga", "count": 1, "place_Å": "2.37 2.41 -1.17", "from_the_nearest_atom_with_the_most_spin_Å": 1.95, "neighbours": "4 N at 1.92 to 1.95 Å", "spin_on_each_atom": {"HSE06": -0.008, "DD-PBE0": -0.007, "r²SCAN": -0.008, "PBEsol": -0.002, "PBEsol on the mesh": -0.002}, "spin_in_its_sphere_in_HSE06": {"s": -0.006, "p": -0.012, "d": 0.008}, "isotropic_a_MHz": {"HSE06": -97.9, "DD-PBE0": -92.7, "r²SCAN": -90.4, "PBEsol": -56.8, "PBEsol on the mesh": -58.8}, "axial_b_MHz": {"HSE06": 1.28, "DD-PBE0": 1.68, "r²SCAN": 2.05, "PBEsol": 2.28, "PBEsol on the mesh": 2.32}, "principal_values_in_HSE06_MHz": [-100, -98.2, -95.3], "axis_of_b_in_HSE06": "0.63 0.74 -0.23", "quadrupole_coupling_eQVzz/h_MHz": {"HSE06": 20.3, "DD-PBE0": 19.2, "r²SCAN": 17.0, "PBEsol": 12.9, "PBEsol on the mesh": 13.5}, "η_in_HSE06": 0.44}, {"nucleus": "⁶⁹Ga", "count": 1, "place_Å": "4.06 -0.51 -1.16", "from_the_nearest_atom_with_the_most_spin_Å": 1.96, "neighbours": "4 N at 1.92 to 1.96 Å", "spin_on_each_atom": {"HSE06": -0.008, "DD-PBE0": -0.007, "r²SCAN": -0.008, "PBEsol": -0.002, "PBEsol on the mesh": -0.002}, "spin_in_its_sphere_in_HSE06": {"s": -0.005, "p": -0.011, "d": 0.008}, "isotropic_a_MHz": {"HSE06": -96.1, "DD-PBE0": -91.5, "r²SCAN": -89.7, "PBEsol": -58.0, "PBEsol on the mesh": -60.8}, "axial_b_MHz": {"HSE06": 1.32, "DD-PBE0": 1.75, "r²SCAN": 2.14, "PBEsol": 2.49, "PBEsol on the mesh": 2.64}, "principal_values_in_HSE06_MHz": [-98.5, -96.4, -93.5], "quadrupole_coupling_eQVzz/h_MHz": {"HSE06": 22.1, "DD-PBE0": 21.0, "r²SCAN": 18.6, "PBEsol": 14.3, "PBEsol on the mesh": 15.2}, "η_in_HSE06": 0.35}, {"nucleus": "⁶⁹Ga", "count": 1, "place_Å": "2.39 0.48 -3.92", "from_the_nearest_atom_with_the_most_spin_Å": 1.99, "neighbours": "4 N at 1.92 to 1.99 Å", "spin_on_each_atom": {"HSE06": -0.006, "DD-PBE0": -0.005, "r²SCAN": -0.006, "PBEsol": 0.0, "PBEsol on the mesh": -0.001}, "spin_in_its_sphere_in_HSE06": {"s": -0.005, "p": -0.011, "d": 0.008}, "isotropic_a_MHz": {"HSE06": -79.7, "DD-PBE0": -77.5, "r²SCAN": -80.9, "PBEsol": -53.3, "PBEsol on the mesh": -55.9}, "axial_b_MHz": {"HSE06": -2.07, "DD-PBE0": -1.99, "r²SCAN": -2.27, "PBEsol": -2.03, "PBEsol on the mesh": -1.98}, "principal_values_in_HSE06_MHz": [-83.9, -79.4, -75.9], "quadrupole_coupling_eQVzz/h_MHz": {"HSE06": 26.8, "DD-PBE0": 25.5, "r²SCAN": 22.9, "PBEsol": 17.9, "PBEsol on the mesh": 18.9}, "η_in_HSE06": 0.35}, {"nucleus": "⁶⁹Ga", "count": 1, "place_Å": "3.94 5.08 -1.19", "from_the_nearest_atom_with_the_most_spin_Å": 4.65, "neighbours": "4 N at 1.93 to 1.95 Å", "spin_on_each_atom": {"HSE06": 0.004, "DD-PBE0": 0.004, "r²SCAN": 0.003, "PBEsol": 0.003, "PBEsol on the mesh": 0.004}, "spin_in_its_sphere_in_HSE06": {"p": 0.004, "d": 0.002}, "isotropic_a_MHz": {"r²SCAN": -15.8, "PBEsol": -12.4, "PBEsol on the mesh": -8.62}, "axial_b_MHz": {"HSE06": 3.19, "DD-PBE0": 3.44, "r²SCAN": 3.42, "PBEsol": 3.0, "PBEsol on the mesh": 3.02}, "principal_values_in_HSE06_MHz": [-12.1, -11.8, -2.38], "axis_of_b_in_HSE06": "-0.05 0.94 0.33", "quadrupole_coupling_eQVzz/h_MHz": {"HSE06": 4.84, "DD-PBE0": 4.83, "r²SCAN": 4.3, "PBEsol": 2.91, "PBEsol on the mesh": 3.03}, "η_in_HSE06": 0.96}, {"nucleus": "¹⁴N", "count": 1, "place_Å": "5.57 0.46 -1.84", "from_the_nearest_atom_with_the_most_spin_Å": 2.87, "neighbours": "4 Ga at 1.92 to 1.96 Å", "spin_on_each_atom": {"HSE06": 0.061, "DD-PBE0": 0.066, "r²SCAN": 0.068, "PBEsol": 0.062, "PBEsol on the mesh": 0.065}, "spin_in_its_sphere_in_HSE06": {"s": 0.002, "p": 0.045}, "isotropic_a_MHz": {"HSE06": 4.04, "DD-PBE0": 3.4, "r²SCAN": 4.86, "PBEsol": 2.06, "PBEsol on the mesh": 2.37}, "core's_part_of_a_in_HSE06_MHz": -3.39, "axial_b_MHz": {"HSE06": 3.44, "DD-PBE0": 3.7, "r²SCAN": 3.82, "PBEsol": 3.29, "PBEsol on the mesh": 3.39}, "principal_values_in_HSE06_MHz": [10.9, 0.6, 0.59], "axis_of_b_in_HSE06": "1.00 0.08 -0.02", "quadrupole_coupling_eQVzz/h_MHz": {"HSE06": 0.24, "DD-PBE0": 0.27, "r²SCAN": 0.28, "PBEsol": 0.29, "PBEsol on the mesh": 0.28}, "η_in_HSE06": 0.5}], "agreement_between_methods": {"about": "Each is against HSE06. The overlap is 1 − Σ|s − s′|/Σ(|s| + |s′|) over all atoms, and is 1 where their spins are the same. The counts and the mean are over the shells above that have a principal value of 5 MHz or more in HSE06, and the mean is of the changes' sizes, in the principal value whose axis lies nearest to that of HSE06's largest.", "DD-PBE0": {"overlap_of_the_atoms'_spins": 0.95, "shells_with_the_same_sign_of_a": "7 of 7", "same_strongest_shell": false, "mean_change_in_the_largest_principal_value_percent": 9}, "r²SCAN": {"overlap_of_the_atoms'_spins": 0.87, "shells_with_the_same_sign_of_a": "7 of 7", "same_strongest_shell": true, "mean_change_in_the_largest_principal_value_percent": 19}, "PBEsol": {"overlap_of_the_atoms'_spins": 0.66, "shells_with_the_same_sign_of_a": "6 of 7", "same_strongest_shell": false, "mean_change_in_the_largest_principal_value_percent": 41}}, "host_crystal": {"space_group": "P6_3mc", "primitive_cell_Å": ["3.1839 0.0000 0.0000", "-1.5920 2.7574 0.0000", "0.0000 0.0000 5.1846"], "supercell_matrix": [[3, -1, 1], [-2, -3, 2], [1, -2, -2]], "nearest_image_Å": 12.6}, "run_times": ["a rough start in PBEsol or PBEsol+U, an HSE06 relaxation, and the couplings in HSE06 and then in the three other methods, and in PBEsol on a mesh, in VASP (156 atoms): 6,140 s on 32 vCPUs (AMD EPYC)."]}